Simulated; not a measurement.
{"formula": "Cs3Ce2AcS6", "space_group": "C2/m", "property": "altermagnetism and spin splitting", "method": {"name": "r²SCAN+rVV10", "program": "dft", "known_error": "Its classing of a given order agreed with a second analysis for all 137 antiferromagnets in our tests, so it is as sure as the calculated order and structure."}, "notes": ["These values belong to the calculated collinear order, which may well not be the real one, and another order would have others.", "The values leave out spin–orbit coupling.", "The remaining notes are on the crystal's structure and ground state.", "r²SCAN leaves the 4f electron of trivalent Ce at the Fermi level, which can make an insulator a metal. A partly filled 4f shell has several states in r²SCAN, and a calculation can end in one that is up to 0.1 eV per atom above the lowest.", "r²SCAN+rVV10 can choose the wrong magnetic order, or give one to a crystal that really has none."], "caution": "The crystal's structure or ground state is in some doubt; see the notes after the results.", "values": {"is_altermagnet": false, "largest_spin_moment_within_a_sphere_μB": 1.0}, "structure": {"cell": {"a": 7.487, "b": 12.966, "c": 8.418, "beta": 107.25}, "sites": [["Cs", "2a", 0, 0, 0], ["Cs", "4g", 0, 0.3347, 0], ["Ce", "4h", 0, 0.1668, 0.5], ["Ac", "2d", 0, 0.5, 0.5], ["S", "4i", 0.2194, 0, 0.6894], ["S", "8j", 0.2353, 0.3281, 0.6901]], "relaxed_in": "r²SCAN+rVV10", "starting_structure": "a calculated one from the Alexandria database"}, "ground_state": {"method": "r²SCAN+rVV10", "program": "dft", "energy_above_hull_meV_per_atom": 5, "magnetic_order": "antiferromagnetic", "kind_of_order_is_decided_in_this_method": false}, "notes_on_the_results": {"notes": ["In the calculated order, spins are opposed in all of the Ce–Ce pairs at 4.32 Å. The real crystal's pattern can be another.", "It isn't an altermagnet, since an inversion takes one spin's atoms to the other's, which makes the two spins' bands the same at every k-point. None of the orders that were searched is one.", "The remaining notes are on the crystal's structure and ground state.", "The magnetic order is undecided, since the lowest states are too close to rank with confidence.", "The gap depends on the order: in r²SCAN+rVV10 and on the same k-points, another state, with a net moment of 2.0 μB per formula unit, has a gap that is 0.09 eV narrower.", "Beside the open 4f shell of trivalent Ce, the gap in r²SCAN+rVV10 usually opens at the 4f levels, and one of this size was typically a third of HSE06's in our tests."]}}